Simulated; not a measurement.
{"formula": "C15H13MnNO5", "space_group": "P-1", "property": "orbital make-up of the electronic states", "method": {"name": "r²SCAN+rVV10, with Löwdin's projections of the states", "program": "our DFT code", "known_error": "In our tests on 61 crystals, our DFT code and VASP agreed within 0.05 eV on a centre and 1 point on a share nine times in ten, but another choice of orbitals often changes a share by 10 to 60% of itself, and typically moves a centre by 0.1 eV, or by 0.3 for an early metal's d and 0.7 for a metal's p."}, "notes": ["Our DFT code projects the states on free atoms' orbitals, made orthogonal by Löwdin's method, and our own script averages over energy, so counts and shares are approximate.", "A shell's centre is the mean energy of the middle 80% of its filled states, over all its element's atoms, and its marks are the means around their 10% and 90% points. Its count includes its share of the bonds, so a formally empty shell has one too.", "Energies are from the valence-band top, and states are counted down to −12 eV. A shell may have gaps between its marks, so its centre is a mean and needn't be a level. Weight in a distant band can pull a mark far out, and the centre too.", "The shares of the highest filled and the lowest empty state are means over any states that are degenerate with them. Those within 0.3 eV can differ, since a flatter band nearby can outweigh that state.", "The rest of the states lies in shells that aren't named, such as most elements' outer s, or in no orbital, as between the atoms. Most metals' empty p shells aren't projected on, so their neighbours' counts and shares take in part of that weight.", "The remaining notes are on the crystal's structure and ground state.", "Without a U, the gap in r²SCAN+rVV10 of a compound with moments on an open d shell can be several times too narrow.", "r²SCAN+rVV10 can choose the wrong magnetic order, or give one to a crystal that really has none."], "caution": "Some of these results are doubtful; see the notes after them.", "structure": {"cell": {"a": 7.309, "b": 10.172, "c": 10.779, "alpha": 114.18, "beta": 104.28, "gamma": 96.36}, "sites": [["N", "2i", 0.1793, 0.7281, 0.9227], ["H", "2i", 0.0918, 0.577, 0.4826], ["H", "2i", 0.0222, 0.6849, 0.7185], ["H", "2i", 0.032, 0.7257, 0.4474], ["H", "2i", 0.0802, 0.3127, 0.8097], ["H", "2i", 0.192, -0.005, 0.3389], ["H", "2i", 0.2374, 0.661, 0.4156], ["H", "2i", 0.2513, 0.2883, 0.4607], ["H", "2i", 0.3614, 0.5678, 0.1972], ["H", "2i", 0.2028, 0.3889, 0.0818], ["H", "2i", 0.3585, 0.0496, 0.5938], ["H", "2i", 0.3395, 0.7686, 0.1254], ["H", "2i", 0.3637, 0.5205, 0.6935], ["H", "2i", 0.4299, 0.4304, 0.0641], ["Mn", "1a", 0, 0, 0], ["Mn", "1d", 0.5, 0, 0], ["C", "2i", 0.0342, 0.4811, 0.7414], ["C", "2i", 0.0869, 0.626, 0.4095], ["C", "2i", 0.0731, 0.6327, 0.7854], ["C", "2i", 0.0932, 0.0321, 0.6432], ["C", "2i", 0.1095, -0.0034, 0.4103], ["C", "2i", 0.1096, 0.4307, 0.8409], ["C", "2i", 0.1916, 0.0637, 0.7962], ["C", "2i", 0.2015, 0.0285, 0.552], ["C", "2i", 0.2215, 0.5307, 0.9816], ["C", "2i", 0.2534, 0.6808, 0.0205], ["C", "2i", 0.3083, 0.4779, 0.088], ["C", "2i", 0.3596, 0.3818, 0.4788], ["C", "2i", 0.3682, 0.2326, 0.23], ["C", "2i", 0.4225, 0.5103, 0.6081], ["C", "2i", 0.4368, 0.3709, 0.3698], ["O", "2i", 0.0949, 0.1028, 0.8821], ["O", "2i", 0.2008, 0.1546, 0.1975], ["O", "2i", 0.2146, 0.8724, 0.9632], ["O", "2i", 0.3638, 0.049, 0.8277], ["O", "2i", 0.4803, 0.2047, 0.1559]], "relaxed_in": "r²SCAN+rVV10", "starting_structure": "a measured one from the Crystallography Open Database"}, "values": {"filled_shells": {"N 2p": {"electrons_per_atom": 2.1, "centre_eV": -8.27, "lower_mark_eV": -10.0, "upper_mark_eV": -3.7}, "H 1s": {"electrons_per_atom": 0.6, "centre_eV": -6.9, "lower_mark_eV": -10.0, "upper_mark_eV": -4.7}, "Mn 3d": {"electrons_per_atom": 5.2, "centre_eV": -1.92, "lower_mark_eV": -5.0, "upper_mark_eV": -0.2}, "C 2p": {"electrons_per_atom": 2.5, "centre_eV": -6.31, "lower_mark_eV": -9.8, "upper_mark_eV": -2.9}, "O 2p": {"electrons_per_atom": 4.7, "centre_eV": -4.83, "lower_mark_eV": -8.9, "upper_mark_eV": -2.3}}, "shares_within_0.3_eV_of_the_valence_band_top_percent": {"Mn 3d": 62, "O 2p": 27, "C 2p": 6, "the rest": 5}, "shares_within_0.3_eV_of_the_conduction_band_bottom_percent": {"C 2p": 60, "N 2p": 21, "O 2p": 8, "Mn 3d": 3, "H 1s": 2, "the rest": 6}, "shares_of_the_highest_filled_state_percent": {"Mn 3d": 61, "O 2p": 30, "C 2p": 5, "the rest": 4}, "shares_of_the_lowest_empty_state_percent": {"C 2p": 63, "N 2p": 20, "O 2p": 6, "Mn 3d": 3, "H 1s": 2, "the rest": 5}}, "ground_state": {"method": "r²SCAN+rVV10", "program": "our DFT code", "energy_above_hull_meV_per_atom": 205, "magnetic_order": "ferrimagnetic"}, "notes_on_the_results": {"notes": ["What a shell has below the lowest energy that is counted, as in the 2s bands of N, O and F, is left out, so its count can be short. That limit may run through a band here, so the marks and centres of N 2p and H 1s may depend on it.", "The remaining notes are on the crystal's structure and ground state.", "Its opposed Mn moments are equal, as in an antiferromagnet, and it counts as ferrimagnetic only because no symmetry relates their sites."]}, "run_times": {"this_property": ["Our DFT code, r²SCAN+rVV10 single point with density of states (70 atoms, 36 k-points, 288-point k-mesh for the density of states, spin-polarised): 6.7 min on 16 vCPUs (AMD EPYC)."]}}